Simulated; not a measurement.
{"formula": "Cr2Ni9Rh", "space_group": "P4/mmm", "property": "electric field gradients and quadrupole couplings", "method": {"name": "r²SCAN", "program": "our DFT code", "known_error": "In our tests on 74 crystals, none a known magnet or with a U, 83 quadrupole couplings lay typically 10% from the measured ones, but small ones can be far off, and in four salts with nearly degenerate d orbitals Fe's Mössbauer splittings were mostly 1.6 to 3 times too large."}, "notes": ["The gradients are for atoms at rest. Vzz is the tensor's principal value of largest size. A coupling is the size of eQVzz/h, for the isotope's tabulated quadrupole moment Q (Stone, IAEA, INDC(NDS)-0833, 2021). A site's number counts its element's sites in the structure's order.", "The gradient at Ni1, Ni2, Ni3 and Ni4 is less sure than the known error says. In our repeats of gradients over 0.3 × 10²¹ V/m² that passed our other checks, our DFT code's and VASP's sizes differed by over a quarter at 17 of 48 sites of Ni and 12 of 44 of Ir, against 4% of all others.", "The gradients are those of the magnetic state, whose order, uneven filling of the orbitals or slight distortion can give a site a gradient or an asymmetry that the structure's symmetry forbids. Where it makes a site's atoms differ, the largest is given. An NQR line leaves out the hyperfine field of that order, which would split it.", "The remaining notes are on the crystal's structure and ground state.", "r²SCAN puts the magnetic metals Cr, Fe and Co too low in energy beside many of their compounds, so one that has been made can seem unstable, most of all where that element is among its competing phases.", "r²SCAN can give a metal moments that are too large, or that the real one lacks, and can choose the wrong order."], "caution": "Some of these results are doubtful; see the notes after them.", "structure": {"cell": {"a": 3.556, "c": 10.717}, "sites": [["Cr", "2g", 0, 0, 0.3374], ["Ni", "1c", 0.5, 0.5, 0], ["Ni", "2e", 0, 0.5, 0.5], ["Ni", "2h", 0.5, 0.5, 0.3339], ["Ni", "4i", 0, 0.5, 0.1679], ["Rh", "1a", 0, 0, 0]], "relaxed_in": "r²SCAN", "starting_structure": "a calculated one from the Alexandria database"}, "values": {"sites": {"Cr": {"Vzz_1e21_V_per_m2": 0.09, "asymmetry": 0.0, "Vzz_axis": "along c", "isotope": "53Cr", "quadrupole_coupling_size_MHz": 0.323, "highest_NQR_line_MHz": 0.161}, "Ni1": {"Vzz_1e21_V_per_m2": 2.48, "asymmetry": 0.0, "isotope": "61Ni", "quadrupole_coupling_size_MHz": 9.7, "highest_NQR_line_MHz": 4.85}, "Ni2": {"Vzz_1e21_V_per_m2": -0.85, "asymmetry": 0.35, "isotope": "61Ni", "quadrupole_coupling_size_MHz": 3.31, "highest_NQR_line_MHz": 1.69}, "Ni3": {"Vzz_1e21_V_per_m2": -0.14, "asymmetry": 0.0, "isotope": "61Ni", "quadrupole_coupling_size_MHz": 0.561, "highest_NQR_line_MHz": 0.28}, "Ni4": {"Vzz_1e21_V_per_m2": 1.5, "asymmetry": 0.29, "isotope": "61Ni", "quadrupole_coupling_size_MHz": 5.88, "highest_NQR_line_MHz": 2.98}, "Rh": {"Vzz_1e21_V_per_m2": -0.79, "asymmetry": 0.0}}}, "ground_state": {"method": "r²SCAN", "program": "our DFT code", "energy_above_hull_meV_per_atom": 64, "magnetic_order": "ferromagnetic"}, "notes_on_the_results": {"notes": ["At Cr, a coarser mesh of k-points changes the gradient by 22%.", "By Löwdin's projections, Cr's d orbitals hold 5.19 electrons, and dxy + dx²−y² − (dxz + dyz)/2 − dz² is 0.00, with z along the axis of Vzz. These counts move charge from anions to cations, so they compare only between sites with like neighbours, and to about 0.03 electron. A positive imbalance makes Vzz more positive, but uneven p orbitals, which aren't counted, often outweigh it.", "At Ni1, Ni2, Ni3, Ni4 and Rh, a coarser mesh of k-points may change the gradient by up to a quarter, or by 0.04 × 10²¹ V/m² where it is small.", "The remaining notes are on the crystal's structure and ground state.", "The ground state leaves out spin–orbit coupling, which is strong on Rh, and can change or remove the moments, and with them the order and any gap."]}, "run_times": {"this_property": ["Our DFT code, r²SCAN single point with electric field gradients, 2 runs (12 atoms, spin-polarised): 54 s (726 k-points) and 84 s (1,296 k-points) on 16 vCPUs (Intel Xeon).", "Our DFT code, r²SCAN single point (12 atoms, 726 k-points, spin-polarised): 61 s on 16 vCPUs (Intel Xeon).", "Together these used 53 vCPU-minutes."]}}